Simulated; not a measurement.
{"formula": "LiCN", "space_group": "Pnma", "property": "orbital make-up of the electronic states", "method": {"name": "r²SCAN, with Löwdin's projections of the states", "program": "our DFT code", "known_error": "In our tests on 61 crystals, our DFT code and VASP agreed within 0.05 eV on a centre and 1 point on a share nine times in ten, but another choice of orbitals often changes a share by 10 to 60% of itself, and typically moves a centre by 0.1 eV, or by 0.3 for an early metal's d and 0.7 for a metal's p."}, "notes": ["Our DFT code projects the states on free atoms' orbitals, made orthogonal by Löwdin's method, and our own script averages over energy, so counts and shares are approximate.", "A shell's centre is the mean energy of the middle 80% of its filled states, over all its element's atoms, and its marks are the means around their 10% and 90% points. Its count includes its share of the bonds, so a formally empty shell has one too.", "What a shell has below the lowest energy that is counted, as in the 2s bands of N, O and F, is left out, so its count can be short.", "Energies are from the valence-band top, and states are counted down to −12 eV. A shell may have gaps between its marks, so its centre is a mean and needn't be a level. Weight in a distant band can pull a mark far out, and the centre too.", "The shares of the highest filled and the lowest empty state are means over any states that are degenerate with them. Those within 0.3 eV can differ, since a flatter band nearby can outweigh that state.", "The rest of the states lies in shells that aren't named, such as most elements' outer s, or in no orbital, as between the atoms. Most metals' empty p shells aren't projected on, so their neighbours' counts and shares take in part of that weight.", "The remaining notes are on the crystal's structure and ground state.", "The gap in r²SCAN is typically 20 to 30% too narrow, by our tests."], "values": {"filled_shells": {"C 2p": {"electrons_per_atom": 2.4, "centre_eV": -0.98, "lower_mark_eV": -2.0, "upper_mark_eV": -0.1}, "N 2p": {"electrons_per_atom": 3.8, "centre_eV": -1.78, "lower_mark_eV": -4.1, "upper_mark_eV": -0.5}}, "shares_within_0.3_eV_of_the_valence_band_top_percent": {"C 2p": 41, "N 2p": 22, "the rest": 37}, "shares_within_0.3_eV_of_the_conduction_band_bottom_percent": {"C 2p": 54, "N 2p": 29, "the rest": 17}, "shares_of_the_highest_filled_state_percent": {"C 2p": 42, "N 2p": 22, "the rest": 36}, "shares_of_the_lowest_empty_state_percent": {"C 2p": 52, "N 2p": 30, "the rest": 18}}, "structure": {"cell": {"a": 8.694, "b": 3.66, "c": 6.582}, "sites": [["Li", "4c", 0.1241, 0.25, 0.024], ["C", "4c", 0.3062, 0.25, 0.2387], ["N", "4c", 0.4052, 0.25, 0.3585]], "relaxed_in": "r²SCAN", "starting_structure": "a measured one from the Crystallography Open Database"}, "ground_state": {"method": "r²SCAN", "program": "our DFT code", "energy_above_hull_meV_per_atom": 308, "magnetic_order": "none"}, "run_times": {"this_property": ["Our DFT code, r²SCAN single point with density of states (12 atoms, 84 k-points, 945-point k-mesh for the density of states): 9 s on 16 vCPUs (AMD EPYC)."]}}